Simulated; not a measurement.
{"material": "In on diamond(001)", "family": "contacts to diamond", "design": {"semiconductor": "diamond", "face": "(001)", "contact": "In", "termination": null}, "name": "In on diamond(001)", "semiconductor": "diamond", "semiconductor_face": "(001)", "contact": "In", "contact_structure": "body-centred tetragonal", "contact_space_group": "I4/mmm", "spin": "none, so any magnetic order is left out", "terminating_element": null, "segregated_element": null, "method": "Periodic cells of alternating semiconductor and contact, each with two interfaces and its own orientation of the contact, which takes the strain. The learned potential PET-MAD chose each cell's endings and arrangement. Our DFT code then relaxed all but the semiconductor's middle in r²SCAN (PAW, 480 eV). A barrier joins r²SCAN's Fermi level to the bulk's HSE06 band edges through the electrostatic potential in that middle, with spin–orbit coupling in the valence edge. It and the interface energy are means of the cell's two interfaces. The interface energy is against the bulk semiconductor and the strained contact, whose strain energy is the learned potential's, at the chemical potentials given, which are in the middle of any range that is left free, and against the pure element for any added atoms. That with no reservoir has each cell at the potentials that favour it least, of those that the two crystals allow. A relaxation has settled once its forces are under 0.12 eV/Å and the next step promises under 0.03 eV, or once they are under 0.35 eV/Å and two steps have gained under 0.03 eV.", "check_against_measurements": {"summary": "This method failed its comparison with measurements on such contacts. Against published hole barriers of 38 contacts on bare or terminated diamond, it was 0.62 eV off (root mean square), and 0.31 eV too high on average. The difference between two contacts or terminations was 0.66 eV off, which ties with the 0.67 eV of predicting none. Compounds and interface energies are unchecked. That comparison came before terminated faces were made to keep their order, and a rerun of most of those cases was no better. The calculated gap is 5.30 eV, against a measured 5.47 (as quoted by Baumann and Nemanich, Journal of Applied Physics 83, 2072, 1998). So these values are this method's, and aren't known to be a real contact's.", "properties": {}}, "notes": ["every interface is clean and at 0 K; the search lets the outer 3 to 4 Å of each crystal mix, which for a reactive metal can take up most or all of the contact, as that may be only 11 Å thick", "the search is short and can miss the lowest arrangement, and the barriers have no image lowering or band bending", "the k-mesh is shifted to leave out the zone's centre, so states at a band's very edge aren't sampled; a negative barrier means that the Fermi level lies in the band, and its size is rough", "VASP supplied the band edges' small steps from the k-mesh to the true extrema, and the spin–orbit shift"], "caution": "Some of these results are doubtful; see the notes after them.", "electron_barrier_eV": 4.47, "hole_barrier_eV": 0.83, "hse06_band_gap_eV": 5.3, "interface_energy_J_per_m2": 4.13, "interface_energy_with_no_reservoir_J_per_m2": 4.13, "values_are": "means over the cells", "cells_without_a_result": 0, "barrier_standard_error_eV": 0.08, "barrier_standard_error_is": "from the 0.14 eV by which such a contact's cells usually scatter", "chemical_potentials_against_the_elements_eV": {"C": 0.0, "In": 0.0}, "cells": [{"contact_face": "(100)", "contact_strains_percent": [3.5, 0.7], "area_angstrom2": 50.7, "formula": "C176In27", "electron_barrier_eV": 4.49, "hole_barrier_eV": 0.81, "interface_energy_J_per_m2": 4.01, "k_mesh": [6, 4, 1], "largest_force_eV_per_angstrom": 0.258, "relaxation_settled": true, "thickest_mixed_layer_angstrom": 0.0, "contact_atoms": 27, "contact_atoms_over_3.6_angstrom_from_the_semiconductors": 15, "structure_from_the_learned_potential": {"lattice_angstrom": [[5.035, 0.0, 0.0], [0.0, 10.071, 0.0], [2.209, -1.788, 34.189]], "species": ["In", "In", "In", "In", "In", "In", "In", "In", "In", "C", "C", "C", "C", "C", "C", "C", "C", "C", "C", "C", "C", "C", "C", "C", "C", "C", "C", "C", "C", "C", "C", "C", "C", "C", "C", "C", "C", "C", "C", "C", "C", "C", "C", "C", "C", "C", "C", "C", "C", "C", "C", "C", "C", "C", "C", "C", "C", "C", "C", "C", "C", "C", "C", "C", "C", "C", "C", "C", "C", "C", "C", "C", "C", "C", "C", "C", "C", "C", "C", "C", "C", "C", "C", "C", "C", "C", "C", "C", "C", "C", "C", "C", "C", "C", "C", "C", "C", "C", "C", "C", "C", "C", "C", "C", "C", "C", "C", "C", "C", "C", "C", "C", "C", "C", "C", "C", "C", "C", "C", "C", "C", "C", "C", "C", "C", "C", "C", "C", "C", "C", "C", "C", "C", "C", "C", "C", "C", "C", "C", "C", "C", "C", "C", "C", "C", "C", "C", "C", "C", "C", "C", "C", "C", "C", "C", "C", "C", "C", "C", "C", "C", "C", "C", "C", "C", "C", "C", "C", "C", "C", "C", "C", "C", "C", "C", "C", "C", "C", "C", "C", "C", "C", "C", "C", "C", "In", "In", "In", "In", "In", "In", "In", "In", "In", "In", "In", "In", "In", "In", "In", "In", "In", "In"], "cartesian_positions_angstrom": [[4.053, 4.389, -14.858], [4.577, 7.559, -15.574], [4.269, 0.202, -14.363], [-0.092, 6.6, -12.036], [-0.009, 3.462, -12.12], [2.506, 1.619, -12.065], [2.52, 8.57, -12.057], [2.483, 5.009, -11.372], [0.044, 10.083, -11.388], [5.037, 6.803, -9.708], [2.52, 1.764, -9.724], [5.035, 3.265, -9.729], [2.522, 8.315, -9.733], [2.517, 6.73, -9.682], [2.521, 3.34, -9.674], [5.036, 1.685, -9.68], [5.038, 8.382, -9.678], [3.78, 6.401, -8.912], [3.786, 3.678, -8.914], [1.255, 6.397, -8.913], [1.251, 3.678, -8.92], [3.77, 8.717, -8.915], [1.267, 1.357, -8.916], [1.27, 8.713, -8.916], [3.77, 1.355, -8.917], [1.246, 5.035, -8.109], [3.791, 5.039, -8.11], [1.277, 10.069, -8.109], [3.762, 10.072, -8.103], [3.774, 7.562, -7.901], [3.779, 2.512, -7.902], [1.259, 2.515, -7.905], [1.263, 7.558, -7.902], [2.518, 5.034, -7.191], [5.04, 10.075, -7.186], [5.037, 5.038, -7.177], [2.517, 10.073, -7.17], [5.036, 7.553, -7.065], [5.037, 2.511, -7.054], [2.517, 2.522, -7.057], [2.518, 7.554, -7.064], [2.517, 3.799, -6.231], [5.036, 1.236, -6.224], [2.52, 1.244, -6.225], [5.035, 6.28, -6.227], [5.035, 3.794, -6.228], [2.522, 6.278, -6.236], [5.035, 8.829, -6.236], [2.519, 8.827, -6.229], [3.777, 1.245, -5.339], [1.261, 1.246, -5.34], [3.775, 3.788, -5.342], [1.263, 6.282, -5.344], [3.776, 6.279, -5.338], [1.26, 3.791, -5.342], [1.258, 8.832, -5.344], [3.777, 8.832, -5.342], [3.776, 7.557, -4.456], [3.777, 2.517, -4.454], [1.259, 2.52, -4.455], [1.259, 7.557, -4.457], [3.777, 5.032, -4.447], [3.777, 0.003, -4.443], [1.259, 0.003, -4.444], [1.258, 5.037, -4.449], [2.518, 7.553, -3.561], [2.518, 0.0, -3.561], [2.518, 2.518, -3.561], [2.518, 5.036, -3.561], [0.0, 7.553, -3.561], [0.0, 0.0, -3.561], [0.0, 2.518, -3.561], [5.036, 5.036, -3.561], [2.518, 8.812, -2.67], [2.518, 1.259, -2.67], [2.518, 3.777, -2.67], [2.518, 6.294, -2.67], [0.0, 8.812, -2.67], [0.0, 1.259, -2.67], [5.036, 3.777, -2.67], [5.036, 6.294, -2.67], [3.777, 6.294, -1.78], [3.777, 8.812, -1.78], [3.777, 1.259, -1.78], [3.777, 3.777, -1.78], [1.259, 6.294, -1.78], [1.259, 8.812, -1.78], [1.259, 1.259, -1.78], [1.259, 3.777, -1.78], [3.777, 7.553, -0.89], [3.777, 10.071, -0.89], [3.777, 2.518, -0.89], [3.777, 5.036, -0.89], [1.259, 7.553, -0.89], [1.259, 10.071, -0.89], [1.259, 2.518, -0.89], [1.259, 5.036, -0.89], [0.0, 5.036, 0.0], [0.0, 7.553, 0.0], [0.0, 0.0, 0.0], [0.0, 2.518, 0.0], [2.518, 5.036, 0.0], [2.518, 7.553, 0.0], [2.518, 0.0, 0.0], [2.518, 2.518, 0.0], [0.0, 6.294, 0.89], [0.0, 8.812, 0.89], [0.0, 1.259, 0.89], [5.036, 3.777, 0.89], [2.518, 6.294, 0.89], [2.518, 8.812, 0.89], [2.518, 1.259, 0.89], [2.518, 3.777, 0.89], [1.259, 3.777, 1.78], [1.259, 6.294, 1.78], [1.259, 8.812, 1.78], [1.259, 1.259, 1.78], [3.777, 3.777, 1.78], [3.777, 6.294, 1.78], [3.777, 8.812, 1.78], [3.777, 1.259, 1.78], [1.259, 5.036, 2.67], [1.259, 7.553, 2.67], [1.259, 0.0, 2.67], [1.259, 2.518, 2.67], [3.777, 5.036, 2.67], [3.777, 7.553, 2.67], [3.777, 0.0, 2.67], [3.777, 2.518, 2.67], [2.518, 2.518, 3.561], [2.518, 5.036, 3.561], [2.518, 7.553, 3.561], [2.518, 0.0, 3.561], [5.036, 2.518, 3.561], [5.036, 5.036, 3.561], [5.036, 7.553, 3.561], [0.0, 0.0, 3.561], [2.519, 6.311, 4.45], [2.514, 1.274, 4.452], [2.517, 8.795, 4.449], [5.036, 3.762, 4.454], [0.004, 1.274, 4.456], [2.518, 3.762, 4.451], [5.036, 6.31, 4.452], [-0.002, 8.796, 4.45], [1.26, 6.307, 5.339], [1.26, 3.764, 5.344], [3.775, 8.79, 5.341], [3.774, 1.269, 5.338], [1.261, 1.276, 5.352], [1.258, 8.807, 5.338], [3.776, 6.314, 5.341], [3.776, 3.767, 5.339], [1.253, 10.074, 6.181], [3.781, 10.063, 6.174], [3.78, 5.041, 6.176], [1.256, 5.036, 6.182], [1.254, 2.524, 6.299], [1.263, 7.558, 6.285], [3.776, 2.518, 6.277], [3.776, 7.553, 6.304], [2.52, -0.004, 7.013], [5.033, 5.029, 7.027], [5.031, 10.068, 7.029], [2.521, 5.035, 7.017], [5.015, 2.515, 7.214], [0.017, 7.55, 7.222], [2.533, 2.505, 7.209], [2.504, 7.552, 7.225], [2.525, 3.865, 8.012], [5.024, 3.866, 8.03], [2.509, 8.91, 8.036], [2.512, 6.193, 8.035], [0.001, 6.194, 8.04], [5.024, 1.164, 8.031], [2.529, 1.153, 8.025], [0.006, 8.903, 8.043], [1.264, 4.203, 8.775], [3.773, 5.858, 8.804], [3.775, 9.246, 8.803], [1.26, 0.83, 8.802], [3.766, 4.277, 8.828], [1.259, 5.782, 8.833], [1.258, 9.318, 8.854], [3.776, 0.752, 8.842], [1.304, 2.496, 10.465], [3.722, 7.569, 10.509], [3.913, 4.025, 11.17], [3.875, 0.86, 11.2], [1.202, 5.995, 11.18], [1.253, 9.122, 11.24], [1.96, 2.057, 13.396], [4.994, 3.816, 15.013], [4.34, 7.601, 13.611], [4.372, 0.781, 15.387], [1.928, 9.279, 14.286], [2.616, 5.082, 13.645], [1.3, 6.715, 15.742], [1.718, 10.299, 17.236], [2.507, 3.405, 16.627], [3.988, 10.655, 19.252], [4.207, 4.779, 19.956], [4.058, 7.757, 17.612]]}, "structure_relaxed_in_r2scan": {"lattice_angstrom": [[5.035, 0.0, 0.0], [0.0, 10.071, 0.0], [2.538, -1.743, 33.961]], "species": ["In", "In", "In", "In", "In", "In", "In", "In", "In", "C", "C", "C", "C", "C", "C", "C", "C", "C", "C", "C", "C", "C", "C", "C", "C", "C", "C", "C", "C", "C", "C", "C", "C", "C", "C", "C", "C", "C", "C", "C", "C", "C", "C", "C", "C", "C", "C", "C", "C", "C", "C", "C", "C", "C", "C", "C", "C", "C", "C", "C", "C", "C", "C", "C", "C", "C", "C", "C", "C", "C", "C", "C", "C", "C", "C", "C", "C", "C", "C", "C", "C", "C", "C", "C", "C", "C", "C", "C", "C", "C", "C", "C", "C", "C", "C", "C", "C", "C", "C", "C", "C", "C", "C", "C", "C", "C", "C", "C", "C", "C", "C", "C", "C", "C", "C", "C", "C", "C", "C", "C", "C", "C", "C", "C", "C", "C", "C", "C", "C", "C", "C", "C", "C", "C", "C", "C", "C", "C", "C", "C", "C", "C", "C", "C", "C", "C", "C", "C", "C", "C", "C", "C", "C", "C", "C", "C", "C", "C", "C", "C", "C", "C", "C", "C", "C", "C", "C", "C", "C", "C", "C", "C", "C", "C", "C", "C", "C", "C", "C", "C", "C", "C", "C", "C", "C", "In", "In", "In", "In", "In", "In", "In", "In", "In", "In", "In", "In", "In", "In", "In", "In", "In", "In"], "cartesian_positions_angstrom": [[3.425, 4.554, -14.596], [4.269, 7.499, -15.931], [3.98, 0.106, -14.382], [-0.102, 6.562, -12.013], [-0.056, 3.495, -12.058], [2.574, 1.551, -11.978], [2.57, 8.573, -11.981], [2.422, 5.022, -11.346], [0.093, 10.054, -11.361], [5.032, 6.781, -9.727], [2.516, 1.751, -9.724], [5.034, 3.287, -9.735], [2.523, 8.319, -9.726], [2.512, 6.706, -9.691], [2.515, 3.369, -9.687], [5.035, 1.668, -9.692], [5.038, 8.393, -9.687], [3.78, 6.382, -8.917], [3.784, 3.692, -8.921], [1.248, 6.38, -8.914], [1.249, 3.689, -8.919], [3.771, 8.719, -8.917], [1.266, 1.341, -8.917], [1.27, 8.717, -8.914], [3.767, 1.344, -8.92], [1.241, 5.033, -8.105], [3.789, 5.036, -8.109], [1.272, 10.064, -8.108], [3.765, 10.066, -8.113], [3.775, 7.552, -7.91], [3.778, 2.518, -7.919], [1.258, 2.516, -7.918], [1.262, 7.549, -7.907], [2.517, 5.035, -7.186], [5.035, 10.074, -7.19], [5.031, 5.034, -7.172], [2.52, 10.071, -7.176], [5.035, 7.556, -7.06], [5.035, 2.519, -7.069], [2.518, 2.522, -7.069], [2.519, 7.548, -7.057], [2.518, 3.794, -6.231], [5.036, 1.244, -6.237], [2.515, 1.247, -6.232], [5.033, 6.278, -6.226], [5.036, 3.791, -6.228], [2.514, 6.273, -6.228], [5.036, 8.836, -6.23], [2.519, 8.828, -6.228], [3.777, 1.247, -5.346], [1.256, 1.246, -5.343], [3.777, 3.795, -5.34], [1.256, 6.277, -5.338], [3.773, 6.278, -5.34], [1.258, 3.794, -5.34], [1.26, 8.827, -5.338], [3.776, 8.829, -5.339], [3.776, 7.553, -4.457], [3.775, 2.519, -4.457], [1.26, 2.519, -4.457], [1.259, 7.552, -4.454], [3.778, 5.038, -4.442], [3.777, 0.005, -4.446], [1.259, 0.004, -4.445], [1.259, 5.035, -4.441], [2.518, 7.553, -3.561], [2.518, 0.0, -3.561], [2.518, 2.518, -3.561], [2.518, 5.036, -3.561], [0.0, 7.553, -3.561], [0.0, 0.0, -3.561], [0.0, 2.518, -3.561], [5.036, 5.036, -3.561], [2.518, 8.812, -2.67], [2.518, 1.259, -2.67], [2.518, 3.777, -2.67], [2.518, 6.294, -2.67], [0.0, 8.812, -2.67], [0.0, 1.259, -2.67], [5.036, 3.777, -2.67], [5.036, 6.294, -2.67], [3.777, 6.294, -1.78], [3.777, 8.812, -1.78], [3.777, 1.259, -1.78], [3.777, 3.777, -1.78], [1.259, 6.294, -1.78], [1.259, 8.812, -1.78], [1.259, 1.259, -1.78], [1.259, 3.777, -1.78], [3.777, 7.553, -0.89], [3.777, 10.071, -0.89], [3.777, 2.518, -0.89], [3.777, 5.036, -0.89], [1.259, 7.553, -0.89], [1.259, 10.071, -0.89], [1.259, 2.518, -0.89], [1.259, 5.036, -0.89], [0.0, 5.036, 0.0], [0.0, 7.553, 0.0], [0.0, 0.0, 0.0], [0.0, 2.518, 0.0], [2.518, 5.036, 0.0], [2.518, 7.553, 0.0], [2.518, 0.0, 0.0], [2.518, 2.518, 0.0], [0.0, 6.294, 0.89], [0.0, 8.812, 0.89], [0.0, 1.259, 0.89], [5.036, 3.777, 0.89], [2.518, 6.294, 0.89], [2.518, 8.812, 0.89], [2.518, 1.259, 0.89], [2.518, 3.777, 0.89], [1.259, 3.777, 1.78], [1.259, 6.294, 1.78], [1.259, 8.812, 1.78], [1.259, 1.259, 1.78], [3.777, 3.777, 1.78], [3.777, 6.294, 1.78], [3.777, 8.812, 1.78], [3.777, 1.259, 1.78], [1.259, 5.036, 2.67], [1.259, 7.553, 2.67], [1.259, 0.0, 2.67], [1.259, 2.518, 2.67], [3.777, 5.036, 2.67], [3.777, 7.553, 2.67], [3.777, 0.0, 2.67], [3.777, 2.518, 2.67], [2.518, 2.518, 3.561], [2.518, 5.036, 3.561], [2.518, 7.553, 3.561], [2.518, 0.0, 3.561], [5.036, 2.518, 3.561], [5.036, 5.036, 3.561], [5.036, 7.553, 3.561], [0.0, 0.0, 3.561], [2.518, 6.307, 4.449], [2.516, 1.273, 4.451], [2.518, 8.798, 4.451], [5.035, 3.763, 4.45], [-0.001, 1.275, 4.451], [2.519, 3.764, 4.45], [5.037, 6.308, 4.448], [0.003, 8.798, 4.45], [1.259, 6.303, 5.338], [1.258, 3.755, 5.342], [3.778, 8.794, 5.342], [3.776, 1.269, 5.34], [1.257, 1.272, 5.344], [1.26, 8.796, 5.341], [3.778, 6.31, 5.339], [3.777, 3.765, 5.338], [1.256, 10.069, 6.178], [3.776, 10.066, 6.179], [3.776, 5.038, 6.174], [1.258, 5.029, 6.176], [1.255, 2.515, 6.299], [1.261, 7.547, 6.283], [3.776, 2.519, 6.282], [3.777, 7.55, 6.295], [2.514, -0.002, 7.025], [5.033, 5.032, 7.022], [5.034, 10.07, 7.028], [2.519, 5.032, 7.022], [5.018, 2.512, 7.225], [0.014, 7.551, 7.218], [2.531, 2.512, 7.218], [2.505, 7.552, 7.219], [2.53, 3.862, 8.029], [5.028, 3.863, 8.033], [2.511, 8.899, 8.029], [2.508, 6.201, 8.027], [0.008, 6.201, 8.029], [5.023, 1.166, 8.034], [2.524, 1.165, 8.029], [0.006, 8.898, 8.027], [1.264, 4.196, 8.798], [3.774, 5.876, 8.801], [3.777, 9.218, 8.802], [1.258, 0.85, 8.805], [3.775, 4.263, 8.842], [1.26, 5.799, 8.839], [1.256, 9.296, 8.833], [3.769, 0.771, 8.855], [1.325, 2.503, 10.47], [3.726, 7.564, 10.424], [3.892, 4.074, 11.144], [3.867, 0.941, 11.157], [1.217, 5.937, 11.167], [1.242, 9.19, 11.116], [2.347, 2.233, 13.477], [4.977, 3.349, 14.867], [4.474, 7.888, 13.331], [4.364, 0.436, 15.329], [1.958, 9.315, 14.004], [2.903, 5.292, 13.68], [0.731, 6.227, 15.362], [1.733, 10.396, 17.202], [3.468, 3.018, 17.555], [3.878, 10.611, 19.442], [4.243, 5.375, 19.629], [4.124, 7.956, 17.479]]}}, {"contact_face": "(211)", "contact_strains_percent": [6.7, -5.6], "area_angstrom2": 38.0, "formula": "C132In16", "electron_barrier_eV": 4.35, "hole_barrier_eV": 0.95, "interface_energy_J_per_m2": 4.09, "k_mesh": [6, 4, 1], "largest_force_eV_per_angstrom": 0.259, "relaxation_settled": false, "thickest_mixed_layer_angstrom": 0.0, "contact_atoms": 16, "contact_atoms_over_3.6_angstrom_from_the_semiconductors": 10, "structure_from_the_learned_potential": {"lattice_angstrom": [[2.518, 5.035, 0.0], [-5.035, 5.035, 0.0], [2.239, -2.598, 31.633]], "species": ["In", "In", "In", "In", "In", "C", "C", "C", "C", "C", "C", "C", "C", "C", "C", "C", "C", "C", "C", "C", "C", "C", "C", "C", "C", "C", "C", "C", "C", "C", "C", "C", "C", "C", "C", "C", "C", "C", "C", "C", "C", "C", "C", "C", "C", "C", "C", "C", "C", "C", "C", "C", "C", "C", "C", "C", "C", "C", "C", "C", "C", "C", "C", "C", "C", "C", "C", "C", "C", "C", "C", "C", "C", "C", "C", "C", "C", "C", "C", "C", "C", "C", "C", "C", "C", "C", "C", "C", "C", "C", "C", "C", "C", "C", "C", "C", "C", "C", "C", "C", "C", "C", "C", "C", "C", "C", "C", "C", "C", "C", "C", "C", "C", "C", "C", "C", "C", "C", "C", "C", "C", "C", "C", "C", "C", "C", "C", "C", "C", "C", "C", "C", "C", "C", "C", "C", "C", "In", "In", "In", "In", "In", "In", "In", "In", "In", "In", "In"], "cartesian_positions_angstrom": [[-0.924, 6.464, -13.533], [0.733, 3.848, -13.396], [-2.116, 3.772, -11.954], [-0.362, 1.236, -11.974], [-2.56, 7.547, -11.359], [-0.002, 0.753, -9.735], [-2.511, 4.273, -9.74], [-2.523, 5.87, -9.709], [-2.512, 9.227, -9.706], [0.004, 5.73, -9.581], [-0.004, 4.326, -9.581], [1.279, 6.186, -8.921], [-3.784, 6.194, -8.92], [-1.281, 3.872, -8.918], [-3.764, 3.869, -8.923], [-1.273, 6.199, -8.909], [1.272, 3.863, -8.901], [-1.26, 2.512, -8.112], [1.243, 2.514, -8.099], [-1.248, 7.546, -8.106], [-3.773, 5.031, -7.913], [-1.273, 5.033, -7.889], [1.28, 5.029, -7.883], [-0.005, 2.514, -7.174], [-2.518, 7.556, -7.183], [-2.518, 2.521, -7.176], [0.001, 5.036, -7.05], [-5.024, 5.034, -7.052], [-2.522, 5.038, -7.056], [0.004, 1.274, -6.221], [-2.515, 8.791, -6.223], [-2.516, 6.315, -6.232], [0.0, 6.314, -6.228], [-2.516, 3.763, -6.223], [-0.003, 3.758, -6.224], [-3.769, 6.31, -5.34], [-1.258, 3.762, -5.332], [-1.259, 6.312, -5.343], [1.259, 3.763, -5.336], [-1.258, 8.795, -5.334], [-1.26, 1.27, -5.34], [1.258, 5.036, -4.451], [-3.777, 5.038, -4.454], [-1.259, 5.039, -4.454], [-1.258, 7.551, -4.444], [-1.258, 2.513, -4.444], [1.258, 2.516, -4.446], [0.0, 0.0, -3.561], [0.0, 2.518, -3.561], [0.0, 5.036, -3.561], [0.0, 7.553, -3.561], [-2.518, 5.036, -3.561], [-2.518, 7.553, -3.561], [0.0, 1.259, -2.67], [0.0, 3.777, -2.67], [0.0, 6.294, -2.67], [-2.518, 3.777, -2.67], [-2.518, 6.294, -2.67], [-2.518, 8.812, -2.67], [-1.259, 8.812, -1.78], [-3.777, 6.294, -1.78], [1.259, 3.777, -1.78], [-1.259, 1.259, -1.78], [-1.259, 3.777, -1.78], [-1.259, 6.294, -1.78], [-3.777, 5.036, -0.89], [-3.777, 7.553, -0.89], [1.259, 5.036, -0.89], [-1.259, 2.518, -0.89], [-1.259, 5.036, -0.89], [-1.259, 7.553, -0.89], [0.0, 7.553, 0.0], [-2.518, 5.036, 0.0], [-2.518, 7.553, 0.0], [0.0, 0.0, 0.0], [0.0, 2.518, 0.0], [0.0, 5.036, 0.0], [-2.518, 3.777, 0.89], [-2.518, 6.294, 0.89], [-2.518, 8.812, 0.89], [0.0, 1.259, 0.89], [0.0, 3.777, 0.89], [0.0, 6.294, 0.89], [-1.259, 1.259, 1.78], [-1.259, 3.777, 1.78], [-1.259, 6.294, 1.78], [-1.259, 8.812, 1.78], [-3.777, 6.294, 1.78], [1.259, 3.777, 1.78], [-1.259, 2.518, 2.67], [-1.259, 5.036, 2.67], [-1.259, 7.553, 2.67], [-3.777, 5.036, 2.67], [-3.777, 7.553, 2.67], [1.259, 5.036, 2.67], [0.0, 0.0, 3.561], [0.0, 2.518, 3.561], [0.0, 5.036, 3.561], [-2.518, 2.518, 3.561], [-2.518, 5.036, 3.561], [-2.518, 7.553, 3.561], [-0.008, 6.278, 4.451], [-2.518, 8.825, 4.455], [-2.518, 3.794, 4.453], [-2.524, 6.276, 4.454], [0.003, 1.245, 4.451], [0.005, 3.793, 4.453], [1.256, 6.28, 5.333], [-3.775, 3.791, 5.338], [-1.259, 3.791, 5.339], [-1.265, 6.268, 5.337], [1.26, 3.799, 5.347], [-3.779, 6.282, 5.348], [-1.269, 2.518, 6.169], [-1.249, 7.546, 6.162], [1.259, 2.521, 6.176], [1.264, 5.046, 6.296], [-1.258, 5.035, 6.295], [-3.784, 5.03, 6.294], [-0.025, 2.524, 7.001], [-2.492, 7.552, 7.003], [-0.002, 7.556, 7.025], [0.011, 5.037, 7.215], [-2.529, 5.036, 7.217], [2.514, 5.03, 7.236], [-2.507, 6.384, 8.02], [-0.017, 3.692, 8.018], [-2.533, 3.68, 8.034], [0.01, 6.395, 8.035], [-0.025, 1.363, 8.037], [-2.5, 8.704, 8.044], [1.254, 3.218, 8.705], [-3.781, 6.846, 8.707], [-1.256, 6.713, 8.818], [-1.269, 3.363, 8.821], [-1.258, 1.768, 8.852], [-1.262, 8.308, 8.856], [-1.215, 5.036, 10.475], [-0.873, 1.271, 11.083], [-1.655, 8.827, 11.056], [0.541, 3.67, 12.509], [-2.748, 6.058, 12.76], [-2.736, 2.848, 13.566], [-0.589, 0.796, 14.341], [-0.751, 5.002, 15.478], [-3.347, 7.58, 15.369], [-1.455, 2.195, 17.265], [-3.591, 4.345, 16.284]]}, "structure_relaxed_in_r2scan": {"lattice_angstrom": [[2.518, 5.035, 0.0], [-5.035, 5.035, 0.0], [1.399, -3.435, 31.513]], "species": ["In", "In", "In", "In", "In", "C", "C", "C", "C", "C", "C", "C", "C", "C", "C", "C", "C", "C", "C", "C", "C", "C", "C", "C", "C", "C", "C", "C", "C", "C", "C", "C", "C", "C", "C", "C", "C", "C", "C", "C", "C", "C", "C", "C", "C", "C", "C", "C", "C", "C", "C", "C", "C", "C", "C", "C", "C", "C", "C", "C", "C", "C", "C", "C", "C", "C", "C", "C", "C", "C", "C", "C", "C", "C", "C", "C", "C", "C", "C", "C", "C", "C", "C", "C", "C", "C", "C", "C", "C", "C", "C", "C", "C", "C", "C", "C", "C", "C", "C", "C", "C", "C", "C", "C", "C", "C", "C", "C", "C", "C", "C", "C", "C", "C", "C", "C", "C", "C", "C", "C", "C", "C", "C", "C", "C", "C", "C", "C", "C", "C", "C", "C", "C", "C", "C", "C", "C", "In", "In", "In", "In", "In", "In", "In", "In", "In", "In", "In"], "cartesian_positions_angstrom": [[-0.668, 6.225, -13.224], [0.813, 3.679, -13.411], [-2.155, 3.796, -11.94], [-0.327, 1.31, -11.934], [-2.524, 7.552, -11.323], [-0.007, 0.784, -9.764], [-2.516, 4.252, -9.762], [-2.528, 5.889, -9.728], [-2.513, 9.214, -9.736], [0.001, 5.735, -9.589], [0.0, 4.333, -9.587], [1.276, 6.201, -8.93], [-3.79, 6.199, -8.929], [-1.278, 3.876, -8.934], [-3.769, 3.863, -8.936], [-1.274, 6.207, -8.917], [1.273, 3.857, -8.916], [-1.26, 2.522, -8.127], [1.253, 2.512, -8.115], [-1.252, 7.552, -8.117], [-3.776, 5.029, -7.929], [-1.28, 5.036, -7.894], [1.279, 5.034, -7.899], [-0.0, 2.513, -7.189], [-2.517, 7.558, -7.185], [-2.519, 2.518, -7.187], [0.001, 5.034, -7.063], [-5.027, 5.035, -7.064], [-2.527, 5.037, -7.059], [0.0, 1.273, -6.228], [-2.517, 8.798, -6.228], [-2.518, 6.315, -6.232], [-0.001, 6.31, -6.232], [-2.515, 3.759, -6.229], [-0.002, 3.757, -6.234], [-3.775, 6.318, -5.343], [-1.257, 3.758, -5.339], [-1.26, 6.31, -5.34], [1.256, 3.759, -5.341], [-1.256, 8.796, -5.339], [-1.261, 1.271, -5.342], [1.258, 5.034, -4.456], [-3.776, 5.042, -4.456], [-1.259, 5.033, -4.458], [-1.26, 7.553, -4.444], [-1.259, 2.513, -4.446], [1.26, 2.518, -4.442], [0.0, 0.0, -3.561], [0.0, 2.518, -3.561], [0.0, 5.036, -3.561], [0.0, 7.553, -3.561], [-2.518, 5.036, -3.561], [-2.518, 7.553, -3.561], [0.0, 1.259, -2.67], [0.0, 3.777, -2.67], [0.0, 6.294, -2.67], [-2.518, 3.777, -2.67], [-2.518, 6.294, -2.67], [-2.518, 8.812, -2.67], [-1.259, 8.812, -1.78], [-3.777, 6.294, -1.78], [1.259, 3.777, -1.78], [-1.259, 1.259, -1.78], [-1.259, 3.777, -1.78], [-1.259, 6.294, -1.78], [-3.777, 5.036, -0.89], [-3.777, 7.553, -0.89], [1.259, 5.036, -0.89], [-1.259, 2.518, -0.89], [-1.259, 5.036, -0.89], [-1.259, 7.553, -0.89], [0.0, 7.553, 0.0], [-2.518, 5.036, 0.0], [-2.518, 7.553, 0.0], [0.0, 0.0, 0.0], [0.0, 2.518, 0.0], [0.0, 5.036, 0.0], [-2.518, 3.777, 0.89], [-2.518, 6.294, 0.89], [-2.518, 8.812, 0.89], [0.0, 1.259, 0.89], [0.0, 3.777, 0.89], [0.0, 6.294, 0.89], [-1.259, 1.259, 1.78], [-1.259, 3.777, 1.78], [-1.259, 6.294, 1.78], [-1.259, 8.812, 1.78], [-3.777, 6.294, 1.78], [1.259, 3.777, 1.78], [-1.259, 2.518, 2.67], [-1.259, 5.036, 2.67], [-1.259, 7.553, 2.67], [-3.777, 5.036, 2.67], [-3.777, 7.553, 2.67], [1.259, 5.036, 2.67], [0.0, 0.0, 3.561], [0.0, 2.518, 3.561], [0.0, 5.036, 3.561], [-2.518, 2.518, 3.561], [-2.518, 5.036, 3.561], [-2.518, 7.553, 3.561], [0.004, 6.276, 4.451], [-2.516, 8.827, 4.453], [-2.52, 3.796, 4.454], [-2.515, 6.279, 4.452], [-0.002, 1.245, 4.451], [0.001, 3.794, 4.452], [1.26, 6.278, 5.342], [-3.777, 3.792, 5.34], [-1.26, 3.795, 5.34], [-1.254, 6.276, 5.339], [1.26, 3.793, 5.341], [-3.777, 6.28, 5.341], [-1.265, 2.52, 6.172], [-1.251, 7.553, 6.169], [1.259, 2.52, 6.173], [1.262, 5.037, 6.299], [-1.26, 5.037, 6.297], [-3.776, 5.033, 6.295], [-0.018, 2.523, 7.008], [-2.498, 7.552, 7.006], [0.0, 7.552, 7.039], [0.008, 5.041, 7.224], [-2.527, 5.031, 7.228], [2.522, 5.035, 7.237], [-2.504, 6.376, 8.026], [-0.011, 3.698, 8.023], [-2.522, 3.686, 8.046], [0.01, 6.386, 8.042], [-0.018, 1.356, 8.039], [-2.505, 8.716, 8.039], [1.257, 3.218, 8.7], [-3.777, 6.849, 8.7], [-1.252, 6.7, 8.842], [-1.258, 3.376, 8.845], [-1.254, 1.735, 8.87], [-1.266, 8.342, 8.866], [-1.23, 5.042, 10.45], [-0.907, 1.236, 11.03], [-1.635, 8.834, 11.025], [0.458, 3.892, 12.604], [-3.064, 6.348, 12.389], [-2.425, 2.756, 13.139], [-1.163, 0.585, 14.87], [-0.795, 3.671, 15.711], [-3.375, 6.738, 15.33], [-2.49, 1.436, 17.41], [-3.821, 3.733, 15.65]]}}, {"contact_face": "(001)", "contact_strains_percent": [-1.8, -1.8], "area_angstrom2": 50.7, "formula": "C152In28", "electron_barrier_eV": 4.57, "hole_barrier_eV": 0.73, "interface_energy_J_per_m2": 4.29, "k_mesh": [4, 4, 1], "largest_force_eV_per_angstrom": 0.254, "relaxation_settled": true, "thickest_mixed_layer_angstrom": 0.0, "contact_atoms": 28, "contact_atoms_over_3.6_angstrom_from_the_semiconductors": 20, "structure_from_the_learned_potential": {"lattice_angstrom": [[5.035, 5.035, 0.0], [-5.035, 5.035, 0.0], [0.388, -0.938, 32.367]], "species": ["In", "In", "In", "In", "In", "In", "In", "In", "In", "C", "C", "C", "C", "C", "C", "C", "C", "C", "C", "C", "C", "C", "C", "C", "C", "C", "C", "C", "C", "C", "C", "C", "C", "C", "C", "C", "C", "C", "C", "C", "C", "C", "C", "C", "C", "C", "C", "C", "C", "C", "C", "C", "C", "C", "C", "C", "C", "C", "C", "C", "C", "C", "C", "C", "C", "C", "C", "C", "C", "C", "C", "C", "C", "C", "C", "C", "C", "C", "C", "C", "C", "C", "C", "C", "C", "C", "C", "C", "C", "C", "C", "C", "C", "C", "C", "C", "C", "C", "C", "C", "C", "C", "C", "C", "C", "C", "C", "C", "C", "C", "C", "C", "C", "C", "C", "C", "C", "C", "C", "C", "C", "C", "C", "C", "C", "C", "C", "C", "C", "C", "C", "C", "C", "C", "C", "C", "C", "C", "C", "C", "C", "C", "C", "C", "C", "C", "C", "C", "C", "C", "C", "C", "C", "C", "C", "C", "C", "C", "C", "C", "C", "In", "In", "In", "In", "In", "In", "In", "In", "In", "In", "In", "In", "In", "In", "In", "In", "In", "In", "In"], "cartesian_positions_angstrom": [[-0.159, 6.79, -12.427], [2.838, 5.745, -12.402], [-1.168, 3.732, -12.294], [1.78, 2.751, -12.248], [-4.104, 4.707, -12.214], [-1.214, 8.812, -10.175], [2.577, 7.304, -9.83], [-0.067, 5.271, -9.832], [1.258, 1.266, -9.606], [1.236, 4.54, -7.951], [1.284, 8.051, -7.954], [1.241, 2.943, -7.923], [-3.768, 4.611, -7.932], [-1.268, 2.992, -7.913], [-1.25, 4.57, -7.908], [-1.255, 8.041, -7.9], [3.777, 4.547, -7.903], [2.506, 4.949, -7.176], [0.016, 7.649, -7.173], [-0.014, 2.597, -7.128], [2.517, 2.611, -7.138], [0.001, 9.977, -7.138], [-2.514, 4.952, -7.132], [-2.519, 2.639, -7.111], [0.004, 4.908, -7.107], [2.515, 6.302, -6.329], [0.007, 6.289, -6.334], [-2.508, 6.297, -6.324], [-0.002, 1.25, -6.317], [2.505, 3.782, -6.137], [0.01, 8.812, -6.134], [0.008, 3.761, -6.117], [-2.513, 3.788, -6.116], [1.26, 6.298, -5.404], [3.775, 6.282, -5.396], [-1.256, 6.297, -5.399], [1.266, 1.259, -5.394], [-1.261, 8.808, -5.294], [1.261, 3.776, -5.274], [-3.775, 3.781, -5.28], [-1.252, 3.776, -5.281], [-1.258, 7.54, -4.45], [3.775, 5.039, -4.45], [1.258, 5.054, -4.452], [1.259, 7.541, -4.449], [-1.262, 2.502, -4.452], [-3.777, 5.051, -4.446], [1.261, 2.503, -4.446], [-1.257, 5.047, -4.45], [0.0, 0.0, -3.561], [0.0, 2.518, -3.561], [-2.518, 2.518, -3.561], [-2.518, 5.036, -3.561], [2.518, 2.518, -3.561], [2.518, 5.036, -3.561], [0.0, 5.036, -3.561], [0.0, 7.553, -3.561], [0.0, 1.259, -2.67], [0.0, 3.777, -2.67], [-2.518, 3.777, -2.67], [-2.518, 6.294, -2.67], [2.518, 3.777, -2.67], [2.518, 6.294, -2.67], [0.0, 6.294, -2.67], [0.0, 8.812, -2.67], [-3.777, 3.777, -1.78], [1.259, 1.259, -1.78], [-1.259, 1.259, -1.78], [-1.259, 3.777, -1.78], [-1.259, 6.294, -1.78], [3.777, 3.777, -1.78], [1.259, 3.777, -1.78], [1.259, 6.294, -1.78], [-3.777, 5.036, -0.89], [1.259, 2.518, -0.89], [-1.259, 2.518, -0.89], [-1.259, 5.036, -0.89], [-1.259, 7.553, -0.89], [3.777, 5.036, -0.89], [1.259, 5.036, -0.89], [1.259, 7.553, -0.89], [-2.518, 2.518, 0.0], [-2.518, 5.036, 0.0], [0.0, 0.0, 0.0], [0.0, 2.518, 0.0], [0.0, 5.036, 0.0], [0.0, 7.553, 0.0], [2.518, 2.518, 0.0], [2.518, 5.036, 0.0], [-2.518, 3.777, 0.89], [-2.518, 6.294, 0.89], [0.0, 1.259, 0.89], [0.0, 3.777, 0.89], [0.0, 6.294, 0.89], [0.0, 8.812, 0.89], [2.518, 3.777, 0.89], [2.518, 6.294, 0.89], [-1.259, 1.259, 1.78], [-1.259, 3.777, 1.78], [-3.777, 3.777, 1.78], [1.259, 1.259, 1.78], [1.259, 3.777, 1.78], [1.259, 6.294, 1.78], [-1.259, 6.294, 1.78], [3.777, 3.777, 1.78], [-1.259, 2.518, 2.67], [-1.259, 5.036, 2.67], [-3.777, 5.036, 2.67], [1.259, 2.518, 2.67], [1.259, 5.036, 2.67], [1.259, 7.553, 2.67], [-1.259, 7.553, 2.67], [3.777, 5.036, 2.67], [0.0, 0.0, 3.561], [0.0, 2.518, 3.561], [-2.518, 2.518, 3.561], [-2.518, 5.036, 3.561], [2.518, 2.518, 3.561], [2.518, 5.036, 3.561], [0.0, 5.036, 3.561], [0.0, 7.553, 3.561], [2.537, 3.78, 4.448], [-0.007, 3.774, 4.455], [-0.02, 6.295, 4.448], [-2.506, 6.293, 4.448], [-0.011, 8.814, 4.447], [-0.01, 1.257, 4.45], [2.534, 6.295, 4.45], [-2.508, 3.774, 4.449], [1.268, 3.78, 5.28], [-3.773, 6.294, 5.282], [1.254, 6.29, 5.275], [1.256, 8.813, 5.29], [3.786, 3.787, 5.397], [-1.263, 6.293, 5.396], [-1.266, 3.765, 5.396], [3.781, 6.296, 5.4], [1.269, 2.521, 6.115], [1.248, 5.038, 6.118], [-3.78, 5.044, 6.133], [1.265, 7.54, 6.125], [-1.26, 5.026, 6.314], [-1.252, 7.564, 6.314], [3.765, 5.045, 6.33], [-1.252, 2.509, 6.334], [0.122, 2.511, 7.111], [2.394, 5.034, 7.116], [-2.608, 5.038, 7.132], [2.437, 2.524, 7.132], [0.097, 7.552, 7.126], [0.082, 5.024, 7.136], [-4.951, 5.057, 7.169], [2.422, 7.541, 7.168], [-3.01, 3.78, 7.888], [0.492, 8.815, 7.882], [2.042, 3.782, 7.913], [0.469, 3.762, 7.911], [-2.938, 6.304, 7.934], [0.428, 6.286, 7.923], [0.506, 1.281, 7.944], [2.021, 6.271, 7.942], [-1.258, 6.291, 9.615], [-0.237, 2.557, 9.837], [2.746, 4.989, 9.853], [1.271, 8.784, 10.161], [-0.89, 7.836, 12.247], [0.184, 0.75, 12.288], [-1.735, 4.781, 12.269], [1.21, 3.788, 12.314], [2.179, 6.803, 12.341], [0.169, 5.802, 14.827], [-0.817, 2.773, 14.867], [3.213, 4.781, 14.891], [-2.846, 6.764, 14.789], [1.189, 8.826, 14.867], [-0.815, 7.807, 17.428], [-1.819, 4.804, 17.593], [2.227, 6.82, 17.412], [1.195, 3.758, 17.438], [0.219, 0.738, 17.615]]}, "structure_relaxed_in_r2scan": {"lattice_angstrom": [[5.035, 5.035, 0.0], [-5.035, 5.035, 0.0], [0.823, -1.08, 32.582]], "species": ["In", "In", "In", "In", "In", "In", "In", "In", "In", "C", "C", "C", "C", "C", "C", "C", "C", "C", "C", "C", "C", "C", "C", "C", "C", "C", "C", "C", "C", "C", "C", "C", "C", "C", "C", "C", "C", "C", "C", "C", "C", "C", "C", "C", "C", "C", "C", "C", "C", "C", "C", "C", "C", "C", "C", "C", "C", "C", "C", "C", "C", "C", "C", "C", "C", "C", "C", "C", "C", "C", "C", "C", "C", "C", "C", "C", "C", "C", "C", "C", "C", "C", "C", "C", "C", "C", "C", "C", "C", "C", "C", "C", "C", "C", "C", "C", "C", "C", "C", "C", "C", "C", "C", "C", "C", "C", "C", "C", "C", "C", "C", "C", "C", "C", "C", "C", "C", "C", "C", "C", "C", "C", "C", "C", "C", "C", "C", "C", "C", "C", "C", "C", "C", "C", "C", "C", "C", "C", "C", "C", "C", "C", "C", "C", "C", "C", "C", "C", "C", "C", "C", "C", "C", "C", "C", "C", "C", "C", "C", "C", "C", "In", "In", "In", "In", "In", "In", "In", "In", "In", "In", "In", "In", "In", "In", "In", "In", "In", "In", "In"], "cartesian_positions_angstrom": [[-0.374, 6.837, -12.39], [2.653, 5.733, -12.352], [-1.271, 3.73, -12.247], [1.618, 2.76, -12.119], [-4.185, 4.748, -12.184], [-1.233, 8.821, -10.089], [2.606, 7.268, -9.744], [-0.071, 5.291, -9.763], [1.293, 1.247, -9.514], [1.23, 4.564, -7.959], [1.286, 8.022, -7.961], [1.247, 2.928, -7.941], [-3.764, 4.625, -7.941], [-1.267, 2.968, -7.922], [-1.252, 4.586, -7.924], [-1.256, 8.015, -7.921], [3.777, 4.576, -7.918], [2.501, 4.954, -7.18], [0.016, 7.634, -7.177], [-0.008, 2.59, -7.134], [2.519, 2.6, -7.143], [0.002, 9.99, -7.142], [-2.508, 4.959, -7.131], [-2.517, 2.626, -7.103], [-0.003, 4.928, -7.105], [2.51, 6.296, -6.329], [0.012, 6.291, -6.328], [-2.512, 6.297, -6.317], [-0.007, 1.255, -6.319], [2.513, 3.778, -6.15], [0.01, 8.812, -6.15], [-0.0, 3.764, -6.127], [-2.514, 3.786, -6.126], [1.262, 6.295, -5.395], [3.771, 6.291, -5.393], [-1.251, 6.296, -5.395], [1.256, 1.259, -5.386], [-1.256, 8.812, -5.304], [1.262, 3.772, -5.292], [-3.775, 3.782, -5.292], [-1.258, 3.777, -5.283], [-1.257, 7.545, -4.455], [3.775, 5.042, -4.453], [1.258, 5.045, -4.453], [1.259, 7.545, -4.453], [-1.262, 2.508, -4.448], [-3.778, 5.044, -4.445], [1.26, 2.509, -4.445], [-1.255, 5.045, -4.446], [0.0, 0.0, -3.561], [0.0, 2.518, -3.561], [-2.518, 2.518, -3.561], [-2.518, 5.036, -3.561], [2.518, 2.518, -3.561], [2.518, 5.036, -3.561], [0.0, 5.036, -3.561], [0.0, 7.553, -3.561], [0.0, 1.259, -2.67], [0.0, 3.777, -2.67], [-2.518, 3.777, -2.67], [-2.518, 6.294, -2.67], [2.518, 3.777, -2.67], [2.518, 6.294, -2.67], [0.0, 6.294, -2.67], [0.0, 8.812, -2.67], [-3.777, 3.777, -1.78], [1.259, 1.259, -1.78], [-1.259, 1.259, -1.78], [-1.259, 3.777, -1.78], [-1.259, 6.294, -1.78], [3.777, 3.777, -1.78], [1.259, 3.777, -1.78], [1.259, 6.294, -1.78], [-3.777, 5.036, -0.89], [1.259, 2.518, -0.89], [-1.259, 2.518, -0.89], [-1.259, 5.036, -0.89], [-1.259, 7.553, -0.89], [3.777, 5.036, -0.89], [1.259, 5.036, -0.89], [1.259, 7.553, -0.89], [-2.518, 2.518, 0.0], [-2.518, 5.036, 0.0], [0.0, 0.0, 0.0], [0.0, 2.518, 0.0], [0.0, 5.036, 0.0], [0.0, 7.553, 0.0], [2.518, 2.518, 0.0], [2.518, 5.036, 0.0], [-2.518, 3.777, 0.89], [-2.518, 6.294, 0.89], [0.0, 1.259, 0.89], [0.0, 3.777, 0.89], [0.0, 6.294, 0.89], [0.0, 8.812, 0.89], [2.518, 3.777, 0.89], [2.518, 6.294, 0.89], [-1.259, 1.259, 1.78], [-1.259, 3.777, 1.78], [-3.777, 3.777, 1.78], [1.259, 1.259, 1.78], [1.259, 3.777, 1.78], [1.259, 6.294, 1.78], [-1.259, 6.294, 1.78], [3.777, 3.777, 1.78], [-1.259, 2.518, 2.67], [-1.259, 5.036, 2.67], [-3.777, 5.036, 2.67], [1.259, 2.518, 2.67], [1.259, 5.036, 2.67], [1.259, 7.553, 2.67], [-1.259, 7.553, 2.67], [3.777, 5.036, 2.67], [0.0, 0.0, 3.561], [0.0, 2.518, 3.561], [-2.518, 2.518, 3.561], [-2.518, 5.036, 3.561], [2.518, 2.518, 3.561], [2.518, 5.036, 3.561], [0.0, 5.036, 3.561], [0.0, 7.553, 3.561], [2.529, 3.78, 4.446], [-0.009, 3.773, 4.45], [-0.012, 6.295, 4.447], [-2.513, 6.294, 4.446], [-0.005, 8.815, 4.457], [-0.009, 1.258, 4.456], [2.53, 6.294, 4.454], [-2.506, 3.774, 4.452], [1.262, 3.776, 5.283], [-3.771, 6.294, 5.295], [1.254, 6.295, 5.29], [1.264, 8.813, 5.305], [3.778, 3.781, 5.395], [-1.263, 6.294, 5.388], [-1.262, 3.77, 5.397], [3.777, 6.293, 5.398], [1.268, 2.52, 6.129], [1.248, 5.034, 6.126], [-3.778, 5.044, 6.151], [1.262, 7.545, 6.148], [-1.261, 5.031, 6.32], [-1.258, 7.557, 6.319], [3.767, 5.043, 6.328], [-1.256, 2.507, 6.329], [0.106, 2.515, 7.106], [2.406, 5.035, 7.105], [-2.597, 5.042, 7.146], [2.441, 2.529, 7.139], [0.083, 7.545, 7.141], [0.076, 5.025, 7.135], [-4.958, 5.052, 7.173], [2.437, 7.543, 7.18], [-2.989, 3.782, 7.909], [0.464, 8.81, 7.908], [2.062, 3.788, 7.923], [0.447, 3.766, 7.918], [-2.928, 6.308, 7.955], [0.415, 6.279, 7.949], [0.475, 1.283, 7.955], [2.05, 6.27, 7.955], [-1.255, 6.309, 9.551], [-0.271, 2.597, 9.757], [2.712, 4.96, 9.782], [1.212, 8.844, 10.089], [-0.858, 7.812, 12.244], [0.196, 0.794, 12.237], [-1.775, 4.796, 12.22], [1.21, 3.819, 12.264], [2.242, 6.793, 12.254], [0.256, 5.748, 14.92], [-0.817, 2.776, 14.987], [3.279, 4.759, 15.014], [-2.835, 6.771, 14.919], [1.194, 8.788, 14.911], [-0.712, 7.764, 17.624], [-1.674, 4.788, 17.67], [2.317, 6.806, 17.594], [1.336, 3.708, 17.606], [0.356, 0.68, 17.772]]}}], "notes_on_the_results": {"notes": ["the relaxation of cell 2 stopped before it had settled, so those values aren't a fully relaxed interface's", "in cells 1 and 2 the thin contact has sheared, changed its structure or lost its order, as most atoms in its middle have left its crystal's sites, and the interface energy includes what that gained", "the learned potential has this contact's own cell up to 4% from r²SCAN's, so its choice of cells, and the strain energy that the interface energy rests on, are less sure"]}, "run_times": ["structure search with the learned potential PET-MAD, 3 runs (148 to 203 atoms): 789 to 1,349 s each on 16 vCPUs (AMD EPYC).", "r²SCAN relaxation in our DFT code, 3 runs (148 to 203 atoms): 330 to 924 s each on 16 vCPUs (AMD EPYC, Intel Xeon).", "r²SCAN single point in our DFT code (203 atoms): 822 s on 16 vCPUs (Intel Xeon).", "r²SCAN single point in our DFT code, 2 runs (148 to 180 atoms): 75 to 79 s each on 16 vCPUs (AMD EPYC)."]}